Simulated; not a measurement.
{"formula": "BaTiO3", "space_group": "P4mm", "property": "point defect", "of": {"defect": "As on O's site", "site": ["O", "1b", 0.5, 0.5, 0.0391]}, "method": {"name": "r²SCAN supercell at one k-point, searched from several starting structures in PBEsol, relaxed in VASP, given its energies by single points in our DFT code, corrected for its size, and set against HSE06's band edges, with VASP's changes of energy in a larger supercell of 130 atoms", "program": "VASP 6.6.1 for the supercells' structures, with our DFT code for their energies, our DFT code for the band edges and the permittivity, and pydefect 0.10.1 for the correction", "known_error": "This sort of defect wasn't checked systematically, but donors' levels deeper than 0.1 eV were 0.4 eV from measured ones on average, and anion vacancies' 0.6 eV; formation energies were 0.5 eV off for Schottky and Frenkel pairs, nearly all in halides, and a like calculation of neutral oxygen vacancies was 0.8 eV off; those tests had no larger supercell. All those tests but the oxygen vacancies' had VASP's energies for the supercells, and not our DFT code's. The cells weren't relaxed again in our DFT code, which would usually change the energies only slightly. A capture's relaxation and emission peak are more sensitive to that."}, "notes": ["The remaining notes are on the crystal's structure and ground state.", "The gap in r²SCAN is typically 20 to 30% too narrow, by our tests."], "caution": "Some of these results are doubtful; see the notes after them.", "structure": {"cell": {"a": 3.972, "c": 4.113}, "sites": [["Ba", "1a", 0, 0, 0], ["Ti", "1b", 0.5, 0.5, 0.4819], ["O", "1b", 0.5, 0.5, 0.0391], ["O", "2c", 0.5, 0, 0.5222]], "relaxed_in": "r²SCAN", "starting_structure": "a measured one from the Crystallography Open Database"}, "values": {"host_band_gap_eV": 3.31, "stable_charges": [3, 1, -1], "further_charges_may_be_stable": true, "transition_levels": [{"charges": "+3/+1", "above_valence_band_eV": 2.4, "below_conduction_band_eV": 0.92}, {"charges": "+1/-1", "above_valence_band_eV": 2.41, "below_conduction_band_eV": 0.9}], "formation_energy_with_fermi_level_at_valence_band_top_eV": {"+3": -2.56, "+2": -0.02, "+1": 2.23, "0": 4.67, "-1": 7.06}, "formation_energy_with_fermi_level_in_mid_gap_eV": null, "growth_for_these_energies": {"favours_the_defect": "most", "chemical_potentials_from_elements_at_0_K_eV": {"As": -0.19, "O": -4.18}, "in_equilibrium_with": ["solid BaAs₂ from the Materials Project", "solid TiAs from the Materials Project"]}, "capture_of_a_carrier": {"charge_before": -1, "captures": "hole", "zero_phonon_line_eV": 2.39, "relaxation_energy_eV": 0.68, "mean_phonon_energy_meV": 61, "huang_rhys_factor": null, "classical_barrier_to_nonradiative_capture_eV": null, "emission_peak_if_radiative_eV": 1.7, "emission_width_at_300_K_eV": 0.53}}, "ground_state": {"method": "r²SCAN", "program": "our DFT code", "energy_above_hull_meV_per_atom": 0, "magnetic_order": "none"}, "notes_on_the_results": {"notes": ["By its imaginary polar vibration the perfect crystal would distort at 0 K, and these numbers are for the undistorted form.", "Charges from +3 to −1 were calculated, in a supercell of 60 atoms whose images lie 9.8 Å apart. There, at one mean-value k-point, away from Γ, VASP relaxed 44 defect structures with PBEsol, and then, with r²SCAN, the best at each charge that the defect held. A relaxation stops, often at its first step in the second functional, once it is predicted to gain under 4 meV more in the first or 8 meV in the second, and that gain is counted. One that runs out of steps may have up to 50 meV left. The size correction (after Kumagai and Oba) uses a static permittivity taken as 21 to over 200 by axis. In our DFT code's perturbation theory with r²SCAN a polar vibration is imaginary, at 129i cm⁻¹, so the crystal has no static permittivity of its own, and that vibration is taken as real and very soft. Each of two sites of O had its own search through the charges. The numbers here are for the site O1, on which the defect costs least in r²SCAN, to within 0.05 eV, at a charge of 0.", "Aligned by the mean electrostatic potential, HSE06's valence-band top lies 0.71 eV below r²SCAN's, and its conduction-band bottom 0.42 eV above r²SCAN's, whose gap is 2.18 eV with the supercell's settings. Unless it is said below, a deep level stays put while those edges move, so its depth changes by that edge's shift.", "The formation energies and levels are from single points in our DFT code with r²SCAN, at the same k-point, on the structures that VASP relaxed: the perfect cell's and the defect's at charges of +3, +2, +1, 0 and −1. The elements' energies are our DFT code's too, as the chemical potentials are. The structures, the spins, the orbitals that decide which states count, the changes in the larger supercell and the relaxation that follows a capture are VASP's. So are r²SCAN's own gap and band edges above, and the energy by which the perfect crystal traps a carrier, which therefore compares only roughly with the energies here. Any other structure's energy is VASP's, plus the two codes' difference at the nearest of those charges.", "With r²SCAN, VASP also relaxed the states that are stable or nearly so in a larger supercell, of 130 atoms whose images lie 12.6 Å apart, and corrected them likewise. That changed their energies by −0.22 eV at +3, −0.13 eV at +2, −0.12 eV at +1, +0.03 eV at 0 and 0.00 eV at −1. The results include those changes, while the structures, the relaxation that follows a capture and any other state's energy are the first cell's. Counting from the valence-band top, the first cell alone gave (+3/0) at 2.33 eV; (0/−1) at 2.41 eV. A still larger cell might move the formation energy by up to as much again, either way.", "The level (+3/+1) takes more than one electron at once (negative U), and there the charge +2 lies 0.14 eV higher. The level (+1/−1) takes more than one electron at once, but there the charge 0 lies 0.02 eV higher, so near that a negative U isn't shown.", "At a charge of −1, it has 2 Ti at 2.26 to 2.32 Å and 4 Ba at 2.96 Å, where O had 2 Ti at 1.82 to 2.29 Å and 4 Ba at 2.81 Å. At a charge of +1, it has 1 O at 1.95 Å and 1 Ti at 2.31 Å, where O had 1 Ti at 1.82 Å, and one O atom has moved 0.7 Å towards the defect's site. At a charge of +3, it has 2 O at 1.85 Å, where O had 1 Ti at 1.82 Å (of which 1 Ti is now 2.26 Å away), and lies 0.9 Å off the site, and one Ti atom has moved 0.8 Å away from the defect's site.", "At a charge of −1 the defect can capture a hole from the valence-band top, which frees 2.39 eV. The atoms then move, by 1.3 amu^½ Å in mass-weighted distance, and give 0.68 eV to phonons, so the emission peaks at 1.70 eV. Of that relaxation, 0.34 eV is the correction for the cell's size, mostly for the ions' polarisation beyond it. The motion and its forces are only those within the cell. By the forces that set off that motion, the phonons' mean energy is 61 meV. That makes the band 0.48 eV wide at half its height in the cold, and 0.53 eV at 300 K. The classical barrier to capture and the Huang–Rhys factor are too sensitive to the small forces that were left on the initial structure to be given. Any error in HSE06's gap passes into these energies. This capture is at the level (0/−1), 2.39 eV above the valence-band top and 0.92 eV below the conduction-band bottom. That isn't among the levels above, since the state at a charge of 0 misses being stable by 0.02 eV where it comes nearest. In that state, with one unpaired electron and 49% of the atoms' spin on one As, it has 2 Ti at 2.33 to 2.37 Å and 4 Ba at 2.94 to 2.98 Å, where O had 2 Ti at 1.82 to 2.29 Å and 4 Ba at 2.81 Å. Stiff modes rule the phonons' mean energy, so a Huang–Rhys factor made from it would be a lower bound. The hole is taken from its band's edge, though by this method it first traps itself in this crystal, by perhaps 0.20 eV, which would lower the zero-phonon line by as much. In our tests in GaN, this method's emission peaks were 0.15 to 0.9 eV too low.", "The spin isn't settled, since in the first supercell, with two unpaired electrons the charge of +1 lies only about 0.02 eV higher than with none.", "The levels on the other site are only for information, and are from r²SCAN's energies in the first supercell, counted from HSE06's valence-band top. On O2 it costs 0.07 eV more in mid-gap, and has (+3/+1) at 2.30 eV; (+1/0) at 2.52 eV; (0/−1) at 2.56 eV.", "These numbers aren't settled, and are only for information. In mid-gap the formation energy came out at 2.41 eV.", "O₂ is taken as no richer than at 1000 K and 1 bar, and all else is at 0 K. With the Fermi level less than 0.85 eV above the valence-band top its energy is below zero, so it would form until it had pushed the Fermi level back.", "No charge more positive than +3 was calculated, though it may reach one, so a level may be missing, and the formation energy too high. Each charge's spin was chosen at a k-point that splits degenerate levels, and in PBEsol unless another came close there, so a higher one may be the true one. Only the nearest neighbours are listed, so longer bonds may be left out. An element's sites are numbered in the order in which the structure lists them. In such a compound of Ti, HSE06's gap may be too wide as well as too narrow, and the levels' depths err with it. The edges' error also passes into the formation energies of charged states, and of those with a shallow or localised carrier.", "Another form of this crystal is 2 meV per atom lower, so this one may be unstable to a distortion that this supercell can't hold.", "The functionals r²SCAN, HSE06 and DD-RSH-CAM agree that this defect can turn positive (a donor level) or negative (an acceptor level), and that it is stable at a charge of +3, +1 and −1. A level counts here however deep it is, and needn't dope the crystal. Further charges may be stable in each. Of the levels that can be compared, (+3/+1) differs most: r²SCAN, HSE06 and DD-RSH-CAM put it 73%, 72% and 68% of the way up their gaps, and differ by 5% of the gap. These results aren't independent: each hybrid starts from r²SCAN's structures and spins and tries no other charge, and r²SCAN takes HSE06's band edges. The programs differ too, since r²SCAN's energies are our DFT code's and a hybrid's are VASP's, which can account for part of any disagreement. In r²SCAN, the two programs put this defect's levels up to 0.08 eV apart, or 2.4% of the gap."]}, "run_times": {"this_property": ["Our DFT code, r²SCAN single point, 7 runs: from 5 s (5 atoms, 128 k-points) to 56 s (60 atoms, 1 k-point, spin-polarised, charged cell) on 4 vCPUs, summing to 3.6 min.", "Our DFT code, HSE06 single point (5 atoms, 128 k-points): 11 s on 16 vCPUs (AMD EPYC).", "Our DFT code, r²SCAN single point with band energies (5 atoms, 250 k-points, bands at 4 k-points): 5 s on 4 vCPUs (AMD EPYC).", "Our DFT code, r²SCAN DFPT Γ-point phonons, permittivity and Born charges with their ground state (5 atoms, 250 k-points, further k-points of its own for the field's response): 31 s on 4 vCPUs (Intel Xeon).", "pydefect, finite-size charge corrections, 52 runs: 2 to 5 s each on 4 vCPUs, summing to 2.9 min.", "Its runs, timed or not, include those on the perfect crystal, and any on an element, but not those behind its hull of competing phases."]}}